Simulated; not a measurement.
{"material": "Im-3m W(110) on I4/mmm ZrH₂(101)", "family": "joints between two conductors", "design": {"substrate": "ZrH2", "film": "W", "fit": 1}, "method": "One abrupt interface between two stoichiometric slabs in vacuum, at 0 K, with the film strained to the substrate. Indices are on the axes of each space group's standard setting. Each crystal was relaxed beforehand in r²SCAN+rVV10 in VASP. The learned potential PET-MAD ranked its faces and endings, and with D3 chose the arrangement, and but for magnetic metals and some other magnets set the film's thinning and inner displacements and each slab's far face, which DFT holds as they are. r²SCAN+rVV10 in our DFT code (PAW, 480 eV, dipole correction) relaxed up to 6 Å on each side of the interface, and the same atoms of each slab alone, for up to three pairs of endings. The values are those of the pair with the highest work of separation less the cost of its two cuts, which is the potential's less what the bare slabs gain in DFT.", "check_against_measurements": {"summary": "The works were compared with published values for 30 pairs. The 6 pairs of solid elements, whose values rest on estimated surface energies, were 0.27 J/m² off (root mean square), but the 24 of a metal on a carbide, nitride or boride, mostly measured as liquid drops and then raised by 28% (the median by which the solid metals' calculated surface energies exceed their liquids' measured surface tensions), were 1.3 J/m² too high on average, and their differences hardly beat predicting none (1.15 against 1.26 J/m²). The work functions of 41 faces, nearly all of elements, were 0.31 eV off, and 0.11 eV too low on average. Works between other compounds, and the distance, are unchecked. About a fifth of the library was added after this comparison: most of its magnets, ordered alloys and semimetals, every crystal of over 24 atoms, and those with Pr, Nd or a noble gas.", "properties": {"work of separation": {"bar": "missed, with an error in a change of 1.18 J/m², against a bar of 0.45 and 1.44 for predicting no change", "least_change_taken_as_resolved": "1.45 J/m²"}, "contact potential": {"bar": "missed, with an error in a change of 0.41 eV, against a bar of 0.30 and 0.82 for predicting no change", "least_change_taken_as_resolved": "0.45 eV"}}}, "warnings": ["Nothing tests how far the two crystals would react in time, or whether this interface could be grown. Other faces, endings or oxygen contents can give very different values."], "substrate": {"formula": "ZrH2", "space_group": "I4/mmm", "lattice_lengths_A": [3.508, 3.508, 4.443], "face": "(101)", "cells_in_the_ending": 1, "outer_planes_before_relaxing": "H, Zr at 0.7 Å, H at 1.4 Å, H at 2.8 Å", "on_the_relaxed_bare_face": "each element's outermost atom lies at a depth of 0.0 Å for H and 0.9 Å for Zr", "bare_work_function_eV": 3.81}, "film": {"formula": "W", "space_group": "Im-3m", "lattice_lengths_A": [3.159, 3.159, 3.159], "face": "(110)", "cells_in_the_ending": 1, "outer_planes_before_relaxing": "W, W at 2.2 Å", "note": "The lattice lengths are the unstrained crystal's, and the bare levels the strained film's.", "bare_work_function_eV": 5.14}, "fit": "9 cells of W(110) on 6 of ZrH₂(101), with [3-31] along [11-1], in 59.6 Å² and 126 atoms; the film is strained by −2.5% and −3.7% in the plane and +2.6% along its normal", "values": {"work_of_separation_J_per_m2": 3.58, "shortest_distance_across_A": 1.93, "contact_potential_eV": 1.33}, "standard_errors": {}, "definitions": {"work_of_separation_J_per_m2": "The energy to part the interface into two relaxed slabs, with the film still strained.", "shortest_distance_across_A": "The shortest distance between an atom of the substrate and one of the film.", "contact_potential_eV": "The film's work function less the substrate's, on the bare faces that join."}, "search": ["the learned potential PET-MAD, with D3's dispersion, relaxed 32 placings, and has a work of separation of 3.72 J/m² for this one", "ZrH₂ ends, before relaxing and in one cell of its face, in H, Zr at 0.7 Å, H at 1.4 Å, H at 2.8 Å"], "other_endings": [], "bonding": "shortest distance across 1.93 Å (W–H, the film's atom first); contacts within 1.17 times their covalent radii and 0.7 Å of both atoms' shortest: W–H 11.7 per nm² at 1.93–2.25 Å, W–Zr 5.0 per nm² at 2.71–3.03 Å", "structure": {"cell_A": [[6.66, 0.0, 0.0], [2.213, 8.946, 0.0], [0.0, 0.0, 38.4]], "symbols": "H Zr H H Zr H H Zr H H Zr H H Zr H H Zr H H Zr H H Zr H H Zr H H Zr H H Zr H H Zr H H Zr H H Zr H H Zr H H Zr H H Zr H H Zr H H Zr H H Zr H H Zr H H Zr H H Zr H H Zr H W W W W W W W W W W W W W W W W W W W W W W W W W W W W W W W W W W W W W W W W W W W W W W W W W W W W W W", "substrate_atoms": 72, "positions_from_the_learned_potential_A": [[0.93, 1.49, 7.6], [5.96, 2.5, 8.46], [2.43, 0.55, 9.12], [5.73, 2.63, 10.49], [2.21, 0.69, 11.25], [0.55, 1.72, 11.93], [2.06, 0.79, 13.31], [7.07, 1.82, 14.0], [5.42, 2.82, 14.69], [7.02, 1.85, 16.09], [2.31, 8.81, 16.81], [1.76, 0.75, 17.62], [4.26, 1.49, 7.6], [2.63, 2.5, 8.46], [5.76, 0.55, 9.12], [2.4, 2.63, 10.49], [5.54, 0.69, 11.25], [3.88, 1.72, 11.93], [5.39, 0.79, 13.32], [3.71, 1.82, 14.0], [2.08, 2.84, 14.73], [3.6, 1.88, 16.09], [5.67, 8.84, 16.83], [5.14, 0.92, 17.03], [2.78, 4.47, 7.6], [7.8, 5.48, 8.46], [4.28, 3.53, 9.12], [7.58, 5.62, 10.49], [4.06, 3.67, 11.25], [2.39, 4.7, 11.93], [3.91, 3.76, 13.31], [2.25, 4.78, 14.0], [7.27, 5.8, 14.67], [2.2, 4.8, 16.08], [1.98, 2.85, 16.97], [3.84, 3.93, 17.58], [6.11, 4.47, 7.6], [4.47, 5.48, 8.46], [0.95, 3.53, 9.12], [4.25, 5.62, 10.49], [7.39, 3.67, 11.25], [5.72, 4.7, 11.93], [7.24, 3.77, 13.31], [5.59, 4.79, 13.98], [3.94, 5.81, 14.65], [5.6, 4.85, 16.04], [5.38, 2.87, 16.82], [7.04, 4.1, 17.58], [4.63, 7.45, 7.6], [2.99, 8.46, 8.46], [6.12, 6.52, 9.12], [2.77, 8.6, 10.49], [5.91, 6.65, 11.25], [4.24, 7.69, 11.93], [5.76, 6.75, 13.31], [4.1, 7.78, 13.99], [2.45, 8.8, 14.68], [4.0, 7.8, 16.05], [3.94, 5.8, 16.73], [5.52, 6.89, 17.49], [7.96, 7.45, 7.6], [6.32, 8.46, 8.46], [2.79, 6.52, 9.12], [6.1, 8.6, 10.49], [2.58, 6.65, 11.25], [7.57, 7.69, 11.93], [2.43, 6.74, 13.31], [7.43, 7.78, 13.98], [5.78, 8.82, 14.7], [7.32, 7.85, 16.02], [7.26, 5.96, 16.78], [2.33, 6.73, 17.58], [5.56, 8.54, 30.8], [5.19, 7.05, 28.59], [5.56, 8.54, 26.31], [5.19, 7.04, 24.01], [5.56, 8.52, 21.71], [5.19, 7.03, 19.36], [5.81, 0.58, 30.8], [7.66, 8.04, 28.59], [5.81, 0.58, 26.31], [7.66, 8.04, 24.01], [5.82, 0.58, 21.74], [7.64, 8.05, 19.45], [1.62, 1.58, 30.8], [1.25, 0.09, 28.59], [1.62, 1.58, 26.31], [1.25, 0.08, 24.02], [1.62, 1.55, 21.79], [1.29, 0.14, 19.43], [4.08, 2.57, 30.8], [3.72, 1.08, 28.59], [4.09, 2.57, 26.31], [3.72, 1.08, 24.03], [4.1, 2.57, 21.77], [3.76, 1.14, 19.48], [6.55, 3.57, 30.8], [6.18, 2.08, 28.59], [6.55, 3.57, 26.31], [6.18, 2.07, 24.03], [6.52, 3.58, 21.76], [6.2, 2.06, 19.5], [2.35, 4.56, 30.8], [1.99, 3.07, 28.59], [2.36, 4.56, 26.31], [1.99, 3.07, 24.04], [2.35, 4.58, 21.77], [1.99, 3.06, 19.69], [4.82, 5.55, 30.8], [4.45, 4.06, 28.59], [4.82, 5.55, 26.31], [4.45, 4.07, 24.03], [4.81, 5.56, 21.68], [4.39, 4.06, 19.41], [7.29, 6.55, 30.8], [6.92, 5.06, 28.59], [7.29, 6.55, 26.31], [6.91, 5.06, 24.02], [7.28, 6.55, 21.69], [6.89, 4.95, 19.39], [3.09, 7.54, 30.8], [2.73, 6.05, 28.59], [3.1, 7.54, 26.31], [2.72, 6.05, 24.01], [3.1, 7.54, 21.7], [2.68, 6.09, 19.37]], "relaxed_positions_A": [[0.93, 1.49, 7.6], [5.96, 2.5, 8.46], [2.43, 0.55, 9.12], [5.73, 2.63, 10.49], [2.21, 0.69, 11.25], [0.55, 1.72, 11.93], [2.02, 0.82, 13.31], [7.02, 1.85, 14.04], [5.37, 2.88, 14.7], [6.93, 1.9, 16.1], [2.19, 8.91, 16.84], [1.67, 0.78, 17.6], [4.26, 1.49, 7.6], [2.63, 2.5, 8.46], [5.76, 0.55, 9.12], [2.4, 2.63, 10.49], [5.54, 0.69, 11.25], [3.88, 1.72, 11.93], [5.36, 0.82, 13.31], [3.67, 1.85, 14.03], [2.04, 2.87, 14.75], [3.57, 1.9, 16.12], [5.55, 8.86, 16.82], [4.99, 1.06, 17.79], [2.78, 4.47, 7.6], [7.8, 5.48, 8.46], [4.28, 3.53, 9.12], [7.58, 5.62, 10.49], [4.06, 3.67, 11.25], [2.39, 4.7, 11.93], [3.88, 3.78, 13.31], [2.21, 4.81, 14.02], [7.22, 5.84, 14.69], [2.14, 4.84, 16.11], [1.9, 2.88, 17.0], [3.75, 3.98, 17.57], [6.11, 4.47, 7.6], [4.47, 5.48, 8.46], [0.95, 3.53, 9.12], [4.25, 5.62, 10.49], [7.39, 3.67, 11.25], [5.72, 4.7, 11.93], [7.21, 3.78, 13.32], [5.53, 4.83, 13.99], [3.89, 5.85, 14.67], [5.54, 4.9, 16.05], [5.29, 2.94, 16.81], [6.98, 4.14, 17.54], [4.63, 7.45, 7.6], [2.99, 8.46, 8.46], [6.12, 6.52, 9.12], [2.77, 8.6, 10.49], [5.91, 6.65, 11.25], [4.24, 7.69, 11.93], [5.71, 6.78, 13.3], [4.03, 7.82, 13.99], [2.39, 8.83, 14.71], [3.89, 7.86, 16.07], [3.88, 5.87, 16.76], [5.47, 6.93, 17.47], [7.96, 7.45, 7.6], [6.32, 8.46, 8.46], [2.79, 6.52, 9.12], [6.1, 8.6, 10.49], [2.58, 6.65, 11.25], [7.57, 7.69, 11.93], [2.38, 6.76, 13.31], [7.37, 7.82, 13.99], [5.71, 8.84, 14.7], [7.23, 7.93, 16.04], [7.21, 6.03, 16.8], [2.25, 6.82, 17.62], [5.54, 8.49, 30.82], [5.17, 7.0, 28.6], [5.54, 8.49, 26.32], [5.17, 7.0, 24.02], [5.54, 8.48, 21.71], [5.16, 6.99, 19.37], [5.79, 0.53, 30.82], [7.63, 7.99, 28.6], [5.79, 0.54, 26.32], [7.63, 7.99, 24.03], [5.79, 0.54, 21.72], [7.61, 7.98, 19.44], [1.59, 1.53, 30.82], [1.23, 0.04, 28.6], [1.6, 1.53, 26.32], [1.23, 0.03, 24.03], [1.6, 1.5, 21.78], [1.28, 0.09, 19.42], [4.06, 2.52, 30.82], [3.69, 1.03, 28.6], [4.06, 2.52, 26.32], [3.7, 1.03, 24.04], [4.08, 2.52, 21.77], [3.75, 1.11, 19.4], [6.53, 3.52, 30.82], [6.16, 2.03, 28.6], [6.53, 3.52, 26.32], [6.16, 2.02, 24.04], [6.5, 3.53, 21.76], [6.2, 2.01, 19.44], [2.33, 4.51, 30.82], [1.96, 3.02, 28.6], [2.34, 4.51, 26.32], [1.96, 3.02, 24.05], [2.33, 4.54, 21.78], [1.97, 3.01, 19.7], [4.8, 5.5, 30.82], [4.43, 4.01, 28.6], [4.8, 5.51, 26.32], [4.43, 4.02, 24.04], [4.8, 5.51, 21.7], [4.37, 4.02, 19.41], [7.26, 6.5, 30.82], [6.9, 5.01, 28.6], [7.27, 6.5, 26.32], [6.89, 5.01, 24.03], [7.25, 6.51, 21.7], [6.85, 4.9, 19.38], [3.07, 7.49, 30.82], [2.7, 6.0, 28.6], [3.07, 7.49, 26.32], [2.7, 6.01, 24.03], [3.08, 7.49, 21.71], [2.65, 6.01, 19.39]], "largest_force_eV_per_A": 0.035}, "run_times": ["structure search with the learned potential PET-MAD and D3 (126 atoms): 179 s on 16 vCPUs (AMD EPYC).", "r²SCAN+rVV10 relaxation of a slab in our DFT code, 3 runs (54 to 126 atoms): 70 to 818 s each on 16 vCPUs (Intel Xeon).", "r²SCAN+rVV10 single point of a slab in our DFT code, 3 runs (54 to 126 atoms): 37 to 211 s each on 16 vCPUs (Intel Xeon)."]}